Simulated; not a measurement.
{"formula": "Rb2MgHg2Se4", "space_group": "C2/m", "property": "relaxed structure and formation energy", "method": {"name": "r²SCAN+rVV10", "program": "dft"}, "notes": ["A learned potential took the relaxation's first steps, and DFT finished it. No distortion of lower symmetry was looked for, except any that an order of spins or orbitals brings, so the crystal may be unstable against one.", "The values with spin–orbit coupling rest on a further run, with no atom moved. All the others leave it out.", "The hull is built from a list of measured and predicted phases of these elements, in the same method. Most of those were relaxed by a learned potential and then loosely by DFT, which in a few left the potential's cell as it was.", "A label such as Se1 counts that element's sites, in the structure's order.", "Our list of phases has no other structure of this formula, so none was compared.", "The gap in r²SCAN+rVV10 is typically 20 to 30% too narrow, by our tests."], "structure": {"cell": {"a": 16.57, "b": 4.12, "c": 7.871, "beta": 107.19}, "sites": [["Rb", "4i", 0.1229, 0, 0.5536], ["Mg", "2a", 0, 0, 0], ["Hg", "4i", 0.3362, 0, 0.0133], ["Se", "4i", 0.213, 0, 0.2077], ["Se", "4i", 0.4899, 0, 0.2239]], "relaxed_in": "r²SCAN+rVV10", "before_relaxation": {"source": "a calculated one from the Alexandria database", "space_group": "C2/m", "cell": {"a": 17.134, "b": 4.175, "c": 7.992, "beta": 106.59}, "sites": [["Rb", "4i", 0.1231, 0, 0.5498], ["Mg", "2a", 0, 0, 0], ["Hg", "4i", 0.3372, 0, 0.0066], ["Se", "4i", 0.2161, 0, 0.2074], ["Se", "4i", 0.4868, 0, 0.2194]]}}, "values": {"formation_energy_eV_per_atom": -0.922, "energy_above_hull_meV_per_atom": 52, "cohesive_energy_eV_per_atom": 2.67, "band_gap_eV": 1.27, "gap_is_direct": true, "least_direct_gap_eV": 1.27, "density_g_per_cm3": 5.9, "volume_Å3_per_atom": 28.52, "magnetic_order": "none", "formation_energy_with_spin_orbit_eV_per_atom": -0.928, "band_gap_with_spin_orbit_eV": 1.22, "least_direct_gap_with_spin_orbit_eV": 1.22, "dimensions_of_bonding": 3, "is_polar": false, "nearest_neighbours_Å": {"Hg–Se": 2.59, "Mg–Se": 2.75, "Rb–Se": 3.47}, "neighbours": {"Rb": "7 Se at 3.47 to 3.57 Å", "Mg": "6 Se (4 at 2.75 and 2 at 3.42 Å) and 4 Hg at 3.43 Å [MgSe₆ octahedron, uneven bonds, angles 83 to 97°]", "Hg": "4 Se (1 at 2.59, 2 at 2.66 and 1 at 2.89 Å) [HgSe₄ tetrahedron, uneven bonds, angles 101 to 118°]", "Se1": "3 Hg (2 at 2.66 and 1 at 2.89 Å), 1 Mg at 3.42 Å and 3 Rb (1 at 3.47 and 2 at 3.49 Å)", "Se2": "1 Hg at 2.59 Å, 2 Mg at 2.75 Å and 4 Rb (2 at 3.53 and 2 at 3.57 Å)"}, "shortest_distances_of_other_pairs_Å": {"Hg–Hg": 3.48, "Rb–Hg": 3.87, "Rb–Rb": 3.91}, "lowest_mixture_of_other_formulas": [{"formula": "Rb2Hg3Se4", "space_group": "Ibam", "share_of_atoms": 0.667, "formation_energy_eV_per_atom": -0.714, "structure_is_from": "the Materials Project"}, {"formula": "Rb2Mg3Se4", "space_group": "Ibam", "share_of_atoms": 0.333, "formation_energy_eV_per_atom": -1.493, "structure_is_by_analogy": true}], "energy_above_that_mixture_meV_per_atom": 52}, "notes_on_the_results": {"notes": ["Through its 6 Se, Mg shares edges with 2 Mg and 4 Hg, and corners with 2 Hg. Through its 4 Se, Hg shares edges with 2 Mg and 2 Hg, and corners with 1 Mg and 2 Hg (Hg–Se–Hg 101°). That count leaves out Rb.", "The formation energy is relative to bcc Rb, hcp Mg, solid Hg and trigonal Se.", "No moments survive from a start with parallel spins.", "The band gap is direct, at Γ."], "on_the_method": {"known_error": "On compounds with a large volume per atom in our tests, it missed measured formation enthalpies by 0.06 eV per atom and volumes by 1.7% on average. Its competing phases and elements may have used any of our builds. Put on one zero, their energies agreed within 0.13 meV per atom in nine of ten, but about one magnetic run in fifty ended in another state."}}, "run_times": {"relaxation_and_ground_state": ["The learned potential PET-MAD, first guess at the structure, which DFT may not use (9 atoms): 14 s on 4 vCPUs (AMD EPYC).", "r²SCAN+rVV10 single point, 3 runs (9 atoms): from 17 s (24 k-points) to 26 s (160 k-points) on 4 vCPUs (Intel Xeon), summing to 65 s.", "r²SCAN+rVV10 relaxation (9 atoms, 36 k-points, 7 steps): 8 s on 16 vCPUs (Intel Xeon).", "r²SCAN+rVV10 single point with band energies (9 atoms, 36 k-points, bands at 60 k-points): 9 s on 16 vCPUs (Intel Xeon).", "r²SCAN+rVV10 single point with band energies (9 atoms, 36 k-points, bands at 5 k-points): 10 s on 4 vCPUs (Intel Xeon).", "r²SCAN+rVV10+SOC single point with band energies (9 atoms, 24 k-points, bands at 8 k-points): 6 s on 16 vCPUs (Intel Xeon).", "Together these used 12 vCPU-minutes."]}}